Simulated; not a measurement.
{"formula": "Y6Mg5Au", "space_group": "Cmmm", "property": "relaxed structure and formation energy", "method": {"name": "r²SCAN", "program": "dft", "known_error": "On alloys and other crystals with few anions or none in our tests, it missed measured formation enthalpies by 0.05 eV per atom and volumes by 1.5% on average. Its competing phases and elements may have used any of our builds. Put on one zero, their energies agreed within 0.13 meV per atom in nine of ten, but about one magnetic run in fifty ended in another state."}, "notes": ["A learned potential took the relaxation's first steps, and DFT finished it. No distortion of lower symmetry was looked for, except any that an order of spins or orbitals brings, so the crystal may be unstable against one.", "The values with spin–orbit coupling rest on a further run, with no atom moved. All the others leave it out.", "The hull is built from a list of measured and predicted phases of these elements, in the same method. Most of those were relaxed by a learned potential and then loosely by DFT, which in a few left the potential's cell as it was.", "In our tests the cohesive energies of 22 transition metals missed by 0.4 eV per atom on average, and a compound carries its elements' errors in proportion.", "The states at the Fermi level are averaged over about 0.1 eV.", "A label such as Y1 counts that element's sites, in the structure's order.", "The formation energy is relative to hcp Y (ferromagnetic in r²SCAN, unlike the real metal; the moments lower that metal by about 40 meV per Y atom), hcp Mg and fcc Au.", "Our list of phases has no other structure of this formula, so none was compared."], "values": {"formation_energy_eV_per_atom": -0.231, "energy_above_hull_meV_per_atom": 34, "cohesive_energy_eV_per_atom": 3.29, "band_gap_eV": 0.0, "states_at_fermi_level_per_eV_per_atom": 0.83, "unenhanced_sommerfeld_coefficient_mJ_per_K2_per_mol_of_atoms": 1.95, "density_g_per_cm3": 4.41, "volume_Å3_per_atom": 26.71, "magnetic_order": "none", "formation_energy_with_spin_orbit_eV_per_atom": -0.237, "band_gap_with_spin_orbit_eV": 0.0, "states_at_fermi_level_with_spin_orbit_per_eV_per_atom": 0.82, "dimensions_of_bonding": 3, "is_polar": false, "nearest_neighbours_Å": {"Y–Au": 3.14, "Y–Mg": 3.2}, "neighbours": {"Y1": "2 Au at 3.20 Å, 6 Mg (2 at 3.32, 2 at 3.33 and 2 at 3.36 Å) and 5 Y (1 at 3.54 and 4 at 3.70 Å)", "Y2": "1 Au at 3.14 Å, 7 Mg at 3.20 to 3.35 Å and 3 Y (1 at 3.64 and 2 at 3.70 Å)", "Mg1": "8 Y (4 at 3.20 and 4 at 3.32 Å)", "Mg2": "8 Y (4 at 3.30, 2 at 3.35 and 2 at 3.36 Å) and 6 Mg (2 at 3.71, 2 at 3.74 and 2 at 3.82 Å)", "Mg3": "8 Y (2 at 3.20, 4 at 3.24 and 2 at 3.33 Å) and 2 Mg at 3.57 Å", "Au": "8 Y (4 at 3.14 and 4 at 3.20 Å) [cube]"}, "shortest_distances_of_other_pairs_Å": {"Mg–Au": 3.74}, "lowest_mixture_of_other_formulas": [{"formula": "YMg", "space_group": "Pm-3m", "share_of_atoms": 0.75, "formation_energy_eV_per_atom": -0.112, "structure_is_from": "the Materials Project"}, {"formula": "Y2Au", "space_group": "Pnma", "share_of_atoms": 0.125, "formation_energy_eV_per_atom": -0.709, "structure_is_from": "the Materials Project"}, {"formula": "YMgAu", "space_group": "P-62m", "share_of_atoms": 0.125, "formation_energy_eV_per_atom": -0.738, "structure_is_from": "the Materials Project"}], "energy_above_that_mixture_meV_per_atom": 34}, "structure": {"cell": {"a": 5.342, "b": 16.042, "c": 7.481}, "sites": [["Y", "4k", 0, 0, 0.2636], ["Y", "8n", 0, 0.3405, 0.2569], ["Mg", "2b", 0.5, 0, 0], ["Mg", "4i", 0, 0.1699, 0], ["Mg", "4j", 0, 0.1762, 0.5], ["Au", "2c", 0.5, 0, 0.5]], "relaxed_in": "r²SCAN", "before_relaxation": {"source": "a calculated one from the Alexandria database", "space_group": "Cmmm", "cell": {"a": 5.34, "b": 16.051, "c": 7.447}, "sites": [["Y", "4k", 0, 0, 0.26], ["Y", "8n", 0, 0.3391, 0.2539], ["Mg", "2b", 0.5, 0, 0], ["Mg", "4i", 0, 0.169, 0], ["Mg", "4j", 0, 0.1753, 0.5], ["Au", "2c", 0.5, 0, 0.5]]}}, "notes_on_the_results": {"notes": ["No lower state came from starting with parallel or opposed spins."]}, "run_times": {"relaxation_and_ground_state": ["The learned potential PET-MAD, first guess at the structure, which DFT may not use (12 atoms): 11 s on 4 vCPUs (AMD EPYC).", "r²SCAN single point, 9 runs (12 atoms): from 12 s (120 k-points, light settings) to 40 s (120 k-points, spin-polarised, light settings) on 4 vCPUs (AMD EPYC), summing to 3.9 min.", "r²SCAN single point, 4 runs: from 10 s (12 atoms, 270 k-points) to 25 s (24 atoms, 80 k-points, spin-polarised, light settings) on 16 vCPUs (AMD EPYC), summing to 71 s.", "r²SCAN relaxation (12 atoms, 144 k-points, 4 steps): 11 s on 16 vCPUs (AMD EPYC).", "r²SCAN single point with band energies (12 atoms, 144 k-points, bands at 134 k-points): 15 s on 16 vCPUs (AMD EPYC).", "r²SCAN single point with density of states (12 atoms, 72 k-points, 576-point k-mesh for the density of states): 13 s on 16 vCPUs (AMD EPYC).", "r²SCAN+SOC single point with density of states (12 atoms, 72 k-points, 576-point k-mesh for the density of states): 34 s on 16 vCPUs (AMD EPYC).", "Together these used 55 vCPU-minutes."]}}